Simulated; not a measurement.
{"formula": "Zr2Ti2GeSi", "space_group": "P4mm", "property": "surface energy and work function", "of": {"face": "(1 0 1)", "terminations": ["half a plane of Zr, with Ti at 0.50 Å beneath it as cut", "half a plane of Zr, with Zr at 0.74 Å and Ti at 1.20 Å beneath it as cut"]}, "method": {"name": "r²SCAN on a slab", "program": "dft", "known_error": "In our r²SCAN tests on four faces of Fe and Ni, work functions were 0.25 to 1.0 eV too low, and Fe's mean surface energy matched measurement; other magnets' are untested."}, "notes": ["The slab was started in the crystal's magnetic order, and no other was tried at the face.", "The surface stress is rough: in our test on one face of a metal, it went from 0.8 to 1.9 N/m with the mesh and the thickness.", "The moments are sizes, for each element's outermost atoms, however deep those lie. Each is within a sphere whose radius is about 0.4 of its atom's shortest bond, so a change in that bond at the face changes the value by that alone.", "The cut leaves half of one plane on each side, and a face that ends in a whole plane can have very different values.", "The cut breaks 15.7 Zr–Ti (3.23 to 3.30 Å), 7.9 Zr–Ge (2.81 to 2.85 Å), 6.3 Ti–Ti (2.70 Å), 6.3 Zr–Si (2.80 Å), 6.3 Zr–Zr (3.41 Å), 3.1 Ti–Ge (2.72 Å) and 3.1 Ti–Si (2.68 Å) bonds per nm², for the two new faces together.", "The slab's two sides differ, so its energy and stress are their means, and any pair of numbers is in the order of the terminations.", "The slab is bare and stoichiometric. A learned potential (PET-OMat) chose its cut and starting positions, from which r²SCAN relaxed it, with its middle held. A reconstruction may have been missed, and no other thickness was tried.", "The remaining notes are on the crystal's structure and ground state.", "r²SCAN can give a metal moments that are too large, or that the real one lacks, and can choose the wrong order."], "caution": "The crystal's structure or ground state is in some doubt; see the notes after the results.", "values": {"mean_surface_energy_J_per_m2": 2.38, "work_function_eV": [3.32, 3.18], "mean_tensile_surface_stress_averaged_over_directions_N_per_m": 1.0, "outer_atoms_move_out_from_slab_middle_A": [{"Zr": -0.33}, {"Zr": -0.24}], "moment_within_spheres_of_topmost_atoms_μB": [{"Ti": 1.04}, {"Ti": {"least": 0.86, "greatest": 1.31}}], "their_moment_within_spheres_in_the_crystal_μB": [{"Ti": 0.68}, {"Ti": 0.68}]}, "structure": {"cell": {"a": 3.823, "c": 7.384}, "sites": [["Zr", "1a", 0, 0, 0], ["Zr", "1b", 0.5, 0.5, 0.2823], ["Ti", "2c", 0.5, 0, 0.6472], ["Ge", "1a", 0, 0, 0.3857], ["Si", "1b", 0.5, 0.5, 0.9016]], "relaxed_in": "r²SCAN", "starting_structure": "a calculated one from the Open Quantum Materials Database", "slab": {"atoms": 48, "thickness_A": 13.6, "surface_cell": {"a": 3.82, "b": 16.63, "gamma": 90.0}}}, "ground_state": {"method": "r²SCAN", "program": "dft", "energy_above_hull_meV_per_atom": 16, "magnetic_order": "ferromagnetic", "kind_of_order_is_decided_in_this_method": false}, "notes_on_the_results": {"notes": ["Another cut of this face gives 2.31 J/m², as the mean of its two sides.", "The remaining notes are on the crystal's structure and ground state.", "The magnetic order is undecided, since the lowest states are too close to rank with confidence."]}, "run_times": {"this_property": ["The learned potential PET-OMat, first guess at the structure, which DFT may not use (6 atoms): 16 s on 4 vCPUs (Intel Xeon).", "The learned potential PET-OMat, screening and relaxations of candidate slabs, 3 runs (at most 96 atoms): from 27 s (1 face) to 1.8 min (12 faces) on 16 vCPUs (Intel Xeon), summing to 2.7 min.", "r²SCAN relaxation in a fixed cell, 5 runs (spin-polarised, cell with vacuum): from 21 s (12 atoms, 100 k-points, 5 steps) to 7.1 min (48 atoms, 30 k-points, 8 steps) on 16 vCPUs, summing to 12 min.", "r²SCAN single point, 8 runs (spin-polarised): from 11 s (6 atoms, 2,025 k-points) to 11 min (48 atoms, 60 k-points, cell with vacuum) on 16 vCPUs, summing to 21 min.", "Together these used 9.7 vCPU-hours.", "These runs were for 4 cuts of its faces together."]}}